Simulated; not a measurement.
{"formula": "AcSI", "space_group": "R-3m", "property": "electric field gradients and quadrupole couplings", "method": {"name": "r²SCAN+rVV10", "program": "dft", "known_error": "In our tests on 74 crystals, 83 quadrupole couplings of various elements lay typically 10% from the measured ones, and within 25% four times in five, though small ones can be far off."}, "notes": ["The gradients are for atoms at rest. Vzz is the tensor's principal value of largest size. A coupling is the size of eQVzz/h, for the isotope's tabulated quadrupole moment Q (Stone, IAEA, INDC(NDS)-0833, 2021).", "Spin–orbit coupling is left out, which can move the gradients at and beside I. In our tests it moved some heavy elements' by next to nothing, and Bi's in Bi₂Se₃ by over half.", "We haven't compared a gradient at Ac with measurement, so the known error doesn't cover it.", "The remaining notes are on the crystal's structure and ground state.", "The gap in r²SCAN+rVV10 is typically 20 to 30% too narrow, by our tests."], "structure": {"cell": {"a": 4.888, "c": 33.155}, "sites": [["Ac", "6c", 0, 0, 0.1098], ["S", "6c", 0, 0, 0.1995], ["I", "6c", 0, 0, 0.3821]], "relaxed_in": "r²SCAN+rVV10", "starting_structure": "a guess, made by putting other elements into another crystal's structure, and relaxing or resizing it with learned potentials"}, "values": {"sites": {"Ac": {"Vzz_1e21_V_per_m2": 8.91, "asymmetry": 0.0}, "S": {"Vzz_1e21_V_per_m2": -0.64, "asymmetry": 0.0, "isotope": "33S", "quadrupole_coupling_size_MHz": 1.08, "highest_NQR_line_MHz": 0.541}, "I": {"Vzz_1e21_V_per_m2": -2.2, "asymmetry": 0.0, "Vzz_axis": "along c", "isotope": "127I", "quadrupole_coupling_size_MHz": 36.6, "highest_NQR_line_MHz": 11.0}}}, "ground_state": {"method": "r²SCAN+rVV10", "program": "dft", "energy_above_hull_meV_per_atom": 20, "magnetic_order": "none"}, "notes_on_the_results": {"notes": ["By Löwdin's projections, I's p orbital along the axis of Vzz holds 1.77 electrons, and the two across it 1.75 each on average. These counts move charge from anions to cations, so they compare only between sites with like neighbours, and to about 0.03 electron. In our tests an imbalance of under 0.2 electron followed the gradient poorly.", "The remaining notes are on the crystal's structure and ground state.", "The crystal lies 20 meV per atom above another structure of this formula, one built by analogy with a form of LaSI, in space group Pbca."]}, "run_times": {"this_property": ["r²SCAN+rVV10 single point with electric field gradients (6 atoms, 242 k-points): 28 s on 4 vCPUs (Intel Xeon).", "r²SCAN+rVV10 single point (6 atoms, 242 k-points): 36 s on 4 vCPUs (Intel Xeon).", "Together these used 4.3 vCPU-minutes."]}}